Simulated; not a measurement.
{"formula": "TiNi5Si", "space_group": "P4/mmm", "property": "relaxed structure and formation energy", "method": {"name": "r²SCAN", "program": "dft", "known_error": "On alloys and other crystals with few anions or none in our tests, it missed measured formation enthalpies by 0.05 eV per atom and volumes by 1.5% on average. Its competing phases and elements may have used any of our builds. Put on one zero, their energies agreed within 0.13 meV per atom in nine of ten, but about one magnetic run in fifty ended in another state."}, "notes": ["A learned potential took the relaxation's first steps, and DFT finished it. No distortion of lower symmetry was looked for, except any that an order of spins or orbitals brings, so the crystal may be unstable against one.", "The hull is built from a list of measured and predicted phases of these elements, in the same method. Most of those were relaxed by a learned potential and then loosely by DFT, which in a few left the potential's cell as it was.", "In our tests the cohesive energies of 22 transition metals missed by 0.4 eV per atom on average, and a compound carries its elements' errors in proportion.", "The states at the Fermi level are averaged over about 0.1 eV.", "A label such as Ni1 counts that element's sites, in the structure's order.", "The formation energy is relative to ω-Ti (lower in r²SCAN than its usual form), ferromagnetic fcc Ni and diamond Si.", "Our list of phases has no other structure of this formula, so none was compared."], "values": {"formation_energy_eV_per_atom": -0.432, "energy_above_hull_meV_per_atom": 69, "cohesive_energy_eV_per_atom": 5.09, "band_gap_eV": 0.0, "states_at_fermi_level_per_eV_per_atom": 0.19, "unenhanced_sommerfeld_coefficient_mJ_per_K2_per_mol_of_atoms": 0.44, "density_g_per_cm3": 7.48, "volume_Å3_per_atom": 11.71, "magnetic_order": "none", "dimensions_of_bonding": 3, "is_polar": false, "nearest_neighbours_Å": {"Ni–Si": 2.27, "Ni–Ni": 2.52, "Ti–Ni": 2.52}, "neighbours": {"Ti": "12 Ni (8 at 2.52 and 4 at 2.56 Å) [cuboctahedron]", "Ni1": "8 Ni at 2.52 Å and 4 Ti at 2.56 Å [cuboctahedron]", "Ni2": "2 Si at 2.27 Å (106° apart), 2 Ti at 2.52 Å and 7 Ni (2 at 2.52, 4 at 2.56 and 1 at 2.72 Å)", "Si": "8 Ni at 2.27 Å [cube]"}, "shortest_distances_of_other_pairs_Å": {"Ti–Ti": 3.63, "Si–Si": 3.63}, "lowest_mixture_of_other_formulas": [{"formula": "TiNi3", "space_group": "P6_3/mmc", "share_of_atoms": 0.422, "formation_energy_eV_per_atom": -0.465, "structure_is_from": "the Materials Project"}, {"formula": "Ni3Si", "space_group": "Pm-3m", "share_of_atoms": 0.398, "formation_energy_eV_per_atom": -0.437, "structure_is_from": "the Materials Project"}, {"formula": "Ti6Ni16Si7", "space_group": "Fm-3m", "share_of_atoms": 0.18, "formation_energy_eV_per_atom": -0.723, "structure_is_from": "the Materials Project"}], "energy_above_that_mixture_meV_per_atom": 69}, "structure": {"cell": {"a": 3.625, "c": 6.237}, "sites": [["Ti", "1a", 0, 0, 0], ["Ni", "1c", 0.5, 0.5, 0], ["Ni", "4i", 0, 0.5, 0.2818], ["Si", "1d", 0.5, 0.5, 0.5]], "relaxed_in": "r²SCAN", "before_relaxation": {"source": "a calculated one from the Alexandria database", "space_group": "P4/mmm", "cell": {"a": 3.663, "c": 6.3}, "sites": [["Ti", "1a", 0, 0, 0], ["Ni", "1c", 0.5, 0.5, 0], ["Ni", "4i", 0, 0.5, 0.2819], ["Si", "1d", 0.5, 0.5, 0.5]]}}, "notes_on_the_results": {"notes": ["No lower state came from starting with parallel spins.", "Its electrons could fill whole bands, but these overlap the next by at least 1.55 eV."]}, "run_times": {"relaxation_and_ground_state": ["The learned potential PET-OMat, first guess at the structure, which DFT may not use (7 atoms): 7 s on 4 vCPUs (Intel Xeon).", "r²SCAN single point, 5 runs (7 atoms): from 7 s (100 k-points, spin-polarised) to 12 s (384 k-points, spin-polarised, light settings) on 4 vCPUs (AMD EPYC), summing to 45 s.", "r²SCAN relaxation (7 atoms, 432 k-points, 5 steps): 11 s on 4 vCPUs (AMD EPYC).", "r²SCAN single point with band energies (7 atoms, 512 k-points, bands at 242 k-points): 18 s on 4 vCPUs (AMD EPYC).", "Together these used 5.4 vCPU-minutes."]}}